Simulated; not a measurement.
{"formula": "Sr2GeO4", "space_group": "Pna2_1", "property": "band gap", "method": {"name": "HSE06, without phonons or spin–orbit coupling, but for the values that name the coupling", "program": "dft"}, "structure": {"cell": {"a": 14.306, "b": 5.877, "c": 9.936}, "sites": [["Sr", "4a", 0.0442, 0.2237, 0], ["Sr", "4a", 0.1209, 0.203, 0.3672], ["Sr", "4a", 0.1286, 0.728, 0.7721], ["Sr", "4a", 0.2035, 0.7088, 0.142], ["Ge", "4a", 0.0207, 0.2723, 0.6536], ["Ge", "4a", 0.2355, 0.7188, 0.486], ["O", "4a", 0.005, 0.0458, 0.7651], ["O", "4a", 0.0301, 0.4782, 0.2221], ["O", "4a", 0.0433, 0.7865, 0.0051], ["O", "4a", 0.1232, 0.82, 0.5186], ["O", "4a", 0.1364, 0.3313, 0.6134], ["O", "4a", 0.2025, 0.1444, 0.135], ["O", "4a", 0.2038, 0.4652, 0.9305], ["O", "4a", 0.2478, 0.5074, 0.3624]], "relaxed_in": "r²SCAN", "starting_structure": "a calculated one from the Materials Project"}, "values": {"band_gap_eV": 5.47, "gap_type": "direct", "valence_top_at": "Γ", "conduction_bottom_at": "Γ", "least_direct_gap_eV": 5.47, "band_gap_with_spin_orbit_eV": 5.47}, "ground_state": {"method": "r²SCAN", "program": "dft", "energy_above_hull_meV_per_atom": 0, "band_gap_eV": 4.45, "magnetic_order": "none"}, "notes_on_the_results": {"notes": ["Spin–orbit coupling doesn't change the gap in r²SCAN on this structure, and so is taken not to change HSE06's."], "on_the_method": {"known_error": "In our tests on crystals other than halides to which it gave 4 to 6 eV, HSE06 missed 14 measured band gaps by 0.4 eV on average, nearly always too narrow, and 28 edges of absorption by as much, either way."}}, "run_times": {"this_property": ["HSE06 single point (56 atoms, 8 k-points): 37 s on 32 vCPUs (AMD EPYC).", "r²SCAN+SOC single point with band energies (56 atoms, 12 k-points, with a search for the band edges over many further k-points): 13 min on 16 vCPUs (Intel Xeon).", "Together these used 3.7 vCPU-hours.", "Of these, the runs added for a study of the band edges with spin–orbit coupling (methods run: r²SCAN+SOC) used 3.4 vCPU-hours.", "A calculation may also rest on runs that weren't added for it."]}}